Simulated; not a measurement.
{"property": "binding of a point defect to a dislocation", "host": "GaAs", "host_structure": "zinc-blende", "dislocation": "90° Shockley partial", "burgers_vector": "1/6⟨112⟩, 2.31 Å long", "line": "⟨110⟩", "glide_plane": "{111}", "core": "As core", "form": "glide set, with the double-period reconstruction", "defect": "B in place of Ga", "series": ["Substitutes for Ga, and its vacancy, at the 90° Shockley partial (As core; double period) in GaAs, by defect", "B in place of Ga at the dislocations of GaAs, by dislocation"], "definition": "The defect's energy in the perfect crystal less that at its best place found at the core, each over the same cell without it, so that a positive value means attraction. The defect is defined by the atoms added and removed, and may take any shape. The main value has the Fermi level at the middle of each method's own gap, and on each side the charge that HSE06 makes stable there, among those found. The cores' own bands keep their filling.", "cell": "A periodic cell of 576 atoms, 16.0 Å long along the line, has two straight dislocations of opposite sign, joined by a ribbon of intrinsic stacking fault. Each lies 20 Å from the nearest other, and the cell was strained to cancel its mean stress, except along the line. The two cores are chemically unlike, and can carry opposite charges, which shifts each one's electrostatic potential. One dislocation takes the defect.", "method": "Plane-wave PAW DFT in our DFT code, at 0 K, with no vibrations or spin–orbit coupling. Every run has a cutoff of 330 eV (the middle of its fade, and below the program's default for many elements), with our DFT code's larger frozen core for As, and Gaussian smearing of 0.01 eV. r²SCAN relaxed the structures, at its own lattice. The values in HSE06 and a dielectric-dependent r²SCAN hybrid (8.6% exact exchange, which is 1/ε∞ in r²SCAN) are single points on those. Each supercell's energy follows our DFT code's search for lower electronic states, magnetic ones included. The reference is a perfect supercell of 576 atoms with the same length along the line. Forces are under 0.02 eV/Å, at the k-point (¼, ¼, ¼). Charged cells have Kumagai and Oba's correction, with r²SCAN's static permittivity (a mean of 13.7), and the two cells are aligned by the potential at the atoms farthest from the cores. A charge counts only where our own test finds its carriers bound to the defect, and not spread through the cell or along a core. A carrier that only a hybrid's own relaxation would trap is missed.", "search": "At the core the learned potential PET-MAD made 65 relaxations, from unlike sites and from random leaps. At each charge of the main search another learned potential relaxed 45 starts. DFT relaxed 28 structures: the lowest of those and some sites picked for their strain or bonding, and at other charges its own lowest and some with a bond opened. The perfect crystal was searched likewise, with 3 in DFT.", "known_errors": "This kind of calculation missed its small check against measurements. In Si, r²SCAN binds neutral O 44% and neutral B 90% more strongly than measured, and neutral Au 53% more weakly, though measurements average over sites. A weaker check of sites, mostly against images of nitride alloys, passed with 9 of 10: in eight cases in GaN, AlN and diamond (four from one experiment) r²SCAN puts the solute on the observed side of the core, as its size alone would, and in GaN it picks the dislocation that gathers more Al, but not the one that gathers more Mg. Binding energies in other hosts, and the charge levels, are unchecked. In 15 repeats, a cell with 1.8 times the atoms changed r²SCAN's binding by 0.025 eV (3%) on average, and by up to 0.08 eV (20%) for a charged dopant in GaAs. In 5, a longer line changed it by 0.016 eV (1%) on average. In 29 random cases, two searches from different seeds, one twice as wide and neither with exchanges of atoms, gave main values within 0.05 eV in 25. For a vacancy and an interstitial in SiC they differed by 0.6 and 0.7 eV (19 and 66%). In 6 cases the energy at some charge differed by over 0.1 eV, so the other charges and the levels are less sure. On 67 bindings in 14 semiconductors, r²SCAN in VASP differed by 0.024 eV (2%) on average, and at most by 0.18 eV (43%), for Cu in InP. That leaves out five in which VASP ended in another spin state, and those in which it gave no value. In 58 tests of r²SCAN, PBEsol and RPBE on small cells, these settings gave forces within 0.5% of those at 600 eV with the default cores.", "charge": {"at_the_core": 0, "in_the_perfect_crystal": 0}, "binding_energy_eV": {"r²SCAN": 0.41, "HSE06": 0.43, "dielectric-dependent r²SCAN hybrid": 0.42}, "by_charge": {"+2": {"r²SCAN at the core": "leaves holes in a band", "r²SCAN in the perfect crystal": "leaves holes in a band"}, "0": {"r²SCAN at the core": "4 As at 2.11–2.17 Å, 0.0 μB", "r²SCAN in the perfect crystal": "4 As at 2.17 Å, 0.0 μB", "binding_eV": {"r²SCAN": 0.41, "HSE06": 0.43}}, "−1": {"r²SCAN at the core": "4 As at 2.12–2.16 Å, 1.0 μB, but not stable while the clean core is neutral, so the core itself may hold these carriers", "r²SCAN in the perfect crystal": "not calculated"}, "−2": {"r²SCAN at the core": "4 As at 2.12–2.15 Å, 0.0 μB, but not stable while the clean core is neutral, so the core itself may hold these carriers", "r²SCAN in the perfect crystal": "leaves electrons in a band"}, "−3": {"r²SCAN at the core": "4 As at 2.12–2.16 Å, 1.0 μB, but not stable while the clean core is neutral, so the core itself may hold these carriers", "r²SCAN in the perfect crystal": "not calculated"}}, "charge_levels": {"about": "Transitions between the charges that count, in eV above the perfect crystal's valence edge, so with no shallow, hydrogen-like ones. HSE06 has only the charges that r²SCAN makes stable, or nearly so, in or near its gap, at the core or in the crystal. The core's are given only within the window in which the clean core stays neutral, as judged by the clean array's bands and by opening a bond to trap two carriers. Here it's narrowed by a deeper trap, which separate runs found by relaxing a guest's charged form without the guest.", "r²SCAN": {"crystal's_gap": 0.96, "in_the_perfect_crystal": "none found", "window": [0.2, 0.51], "at_the_core": "none found", "binding_eV_with_the_Fermi_level_at_the_window's_ends": [0.41, 0.41]}, "HSE06": {"crystal's_gap": 1.36, "in_the_perfect_crystal": "none found", "window": [0.25, 0.78], "at_the_core": "none found", "binding_eV_with_the_Fermi_level_at_the_window's_ends": [0.43, 0.43]}}, "by_place": {"about": "r²SCAN's binding at each unlike place that it relaxed, with the charge 0 there and in the perfect crystal.", "columns": ["x from the core's middle (Å)", "y", "the clean site's volume (% over the crystal's)", "nearest atoms", "binding (eV)"], "rows": [[-3.1, -3.0, -3.6, "4 As at 2.11–2.17 Å", 0.41], [-2.1, -6.2, -3.8, "4 As at 2.12–2.16 Å", 0.4], [3.5, -3.0, -2.1, "4 As at 2.11–2.17 Å", 0.35], [-11.3, -9.4, 0.1, "4 As at 2.17 Å", 0.0, "between the dislocations"], [3.5, -3.0, -1.1, "4 As at 2.09–2.19 Å", -0.07], [1.0, 0.4, 3.0, "4 As at 2.12–2.23 Å", -0.14], [2.6, 3.7, 6.0, "4 As at 2.15–2.36 Å", -0.61]]}, "structures_in_r²SCAN": {"about": "Of the main states. Atoms are given in Å from the guest, with z along the line, and at the core y normal to {111}. The crystal's nearest neighbours are 2.45 Å apart. A Löwdin charge depends on its basis, and suits only a comparison of the two places.", "clean_core": {"period_ang": 8.02, "in_8.02_ang_of_line": {"rings_of_3_4_5_or_7_atoms": {"5": 4, "7": 8}, "atoms_without_their_four_usual_neighbours": {"As bonded to 1 As and 3 Ga": 4}}, "shortest_and_longest_bonds_ang": {"Ga–As": [2.39, 2.58], "As–As": [2.51, 2.51]}, "least_and_greatest_bond_angle_deg": [94, 133]}, "at_the_core": {"ang_from_the_core's_middle": 4.3, "side": "the extra half-plane's (compressed)", "clean_site's_Voronoi_volume_percent_over_the_crystal's": -3.6, "clean_site's_neighbours": {"As": 4}, "nearest_atoms": "4 As at 2.11–2.17 Å", "ang_off_its_site": 0.05, "host_atoms_that_moved_over_0.3_bonds": 0, "Lowdin_charge_e": -0.41, "moment_added_to_the_cell_muB": 0.0, "atoms": ["B 0.00 0.00 0.00", "As 0.89 -0.82 -1.73", "As -2.04 -0.63 0.04", "As 0.31 2.13 -0.17", "As 0.97 -0.64 1.83", "Ga 3.16 -0.04 -1.68", "As 2.63 2.34 -1.15", "Ga -3.31 0.15 -1.92", "Ga -3.29 0.16 2.00", "Ga 1.01 -3.12 2.03", "Ga 0.00 0.08 -3.87", "Ga -2.34 -3.10 0.05", "Ga 0.97 -3.26 -1.90", "Ga -0.58 3.37 1.91", "Ga 0.00 0.09 3.98", "Ga 3.32 0.02 2.21", "Ga -0.82 3.35 -2.02"]}, "in_the_perfect_crystal": {"nearest_atoms": "4 As at 2.17 Å", "ang_off_its_site": 0.0, "host_atoms_that_moved_over_0.3_bonds": 0, "Lowdin_charge_e": -0.37, "moment_added_to_the_cell_muB": 0.0, "relaxation_volume_from_the_cell's_pressure_ang3": -21.4, "atoms": ["B 0.00 0.00 0.00", "As 0.00 2.17 0.00", "As -2.04 -0.72 0.00", "As 1.02 -0.72 1.78", "As 1.02 -0.72 -1.78", "Ga -1.13 3.19 1.97", "Ga -1.13 3.19 -1.97", "Ga -3.39 0.00 1.97", "Ga -3.39 0.00 -1.97", "Ga 2.27 3.19 0.00", "Ga -2.25 -3.21 0.00", "Ga 1.13 -3.21 1.95", "Ga 1.13 -3.21 -1.95", "Ga 3.40 0.01 1.95", "Ga 3.40 0.01 -1.95", "Ga -0.01 0.00 3.93", "Ga -0.01 0.00 -3.93"]}}, "run_times": ["r²SCAN relaxation of the host alone in the dipole's cell, with a search for lower electronic states, in our DFT code (576 atoms): 49 s on one H100.", "a search of a defect's sites and shapes, with the learned potential PET-MAD, 2 runs (576 atoms): 163 to 200 s each on 16 vCPUs (Intel Xeon).", "r²SCAN relaxation of the defect in the dipole's cell, with a search for lower electronic states, in our DFT code, 28 runs (576 atoms): 47 to 146 s each on one H100.", "relaxations with a learned potential, and not DFT, 8 runs (576 atoms): 3 to 14 s each on one shared H100.", "r²SCAN relaxation of the host after the guest has left, in the dipole's cell, with a search for lower electronic states, in our DFT code, 4 runs (576 atoms): 72 to 78 s each on one H100.", "HSE06 single point of the defect in the dipole's cell, with a search for lower electronic states, in our DFT code, 4 runs (576 atoms): 100 to 747 s each on one H100.", "HSE06 single point of the host alone in the dipole's cell, with a search for lower electronic states, in our DFT code (576 atoms): 87 s on one H200.", "r²SCAN relaxation of carriers that the clean core traps, in the dipole's cell, with a search for lower electronic states, in our DFT code, 2 runs (576 atoms): 57 to 72 s each on one H200.", "HSE06 single point of carriers that the clean core traps, in the dipole's cell, with a search for lower electronic states, in our DFT code (576 atoms): 92 s on one H200.", "dielectric-dependent r²SCAN hybrid single point of the defect in the dipole's cell, with a search for lower electronic states, in our DFT code (576 atoms): 130 s on one H100.", "dielectric-dependent r²SCAN hybrid single point of the host alone in the dipole's cell, with a search for lower electronic states, in our DFT code (576 atoms): 120 s on one H200.", "r²SCAN relaxation of the host alone in the perfect supercell, with a search for lower electronic states, in our DFT code (576 atoms): 41 s on one H100.", "r²SCAN relaxation of the defect in the perfect supercell, with a search for lower electronic states, in our DFT code, 3 runs (576 atoms): 44 to 61 s each on one H100.", "HSE06 single point of the defect in the perfect supercell, with a search for lower electronic states, in our DFT code (576 atoms): 99 s on one H100.", "HSE06 single point of the host alone in the perfect supercell, with a search for lower electronic states, in our DFT code (576 atoms): 87 s on one H200.", "dielectric-dependent r²SCAN hybrid single point of the defect in the perfect supercell, with a search for lower electronic states, in our DFT code (576 atoms): 127 s on one H100.", "dielectric-dependent r²SCAN hybrid single point of the host alone in the perfect supercell, with a search for lower electronic states, in our DFT code (576 atoms): 114 s on one H200."]}